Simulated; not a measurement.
{"formula": "YAu2Ga4", "space_group": "Pnma", "property": "Mössbauer parameters", "of": {"nucleus": "197Au"}, "method": {"name": "r²SCAN", "program": "dft", "known_error": "Those of linear gold(I) were 11 to 38% too small, and those of square-planar gold(III) up to 1.9 mm/s off, most of all where the measured one is near zero."}, "notes": ["Spin–orbit coupling is left out, which can move the gradients at and beside Au. In our tests it moved some heavy elements' by next to nothing, and Bi's in Bi₂Se₃ by over half.", "The line was fitted to shifts from −1.47 to +2.45 mm/s, so one outside that range may be further off."], "caution": "Some of these results are doubtful; see the notes after them.", "values": {"sites": {"Au1": {"isomer_shift_mm_per_s": null, "quadrupole_splitting_mm_per_s": 0.56, "Vzz_1e21_V_per_m2": 5.18, "asymmetry": 0.33, "Vzz_axis": "at 68° to its shortest bond (to Ga)"}, "Au2": {"isomer_shift_mm_per_s": null, "quadrupole_splitting_mm_per_s": 0.47, "Vzz_1e21_V_per_m2": 4.37, "asymmetry": 0.34, "Vzz_axis": "at 79° to its shortest bond (to Ga)"}}}, "structure": {"cell": {"a": 17.104, "b": 4.359, "c": 6.927}, "sites": [["Y", "4c", 0.1426, 0.25, 0.0222], ["Au", "4c", 0.2136, 0.25, 0.5378], ["Au", "4c", 0.4681, 0.25, 0.7444], ["Ga", "4c", 0.0623, 0.25, 0.4623], ["Ga", "4c", 0.3132, 0.25, 0.2383], ["Ga", "4c", 0.3171, 0.25, 0.8296], ["Ga", "4c", 0.4611, 0.25, 0.3627]], "relaxed_in": "r²SCAN", "starting_structure": "a calculated one from the Alexandria database"}, "ground_state": {"method": "r²SCAN", "program": "dft", "energy_above_hull_meV_per_atom": 8, "magnetic_order": "none"}, "notes_on_the_results": {"notes": ["The parameters are for atoms at rest. Velocities are for the γ ray of 77.3 keV. The splitting has the sign of eQVzz, for the ground level's tabulated quadrupole moment Q of +547 mb (Stone, IAEA, INDC(NDS)-0833, 2021). A site's number counts its element's sites in the structure's order.", "At Au1 the isomer shift comes out as +3.39 mm/s.", "At Au1, a coarser mesh of k-points changes the quadrupole splitting by 0.07 mm/s.", "At Au2 the isomer shift comes out as +3.69 mm/s.", "At Au2, a coarser mesh of k-points changes the quadrupole splitting by 0.04 mm/s.", "By Löwdin's projections in the DFT code, Au1's d orbitals hold 9.49 electrons, and dxy + dx²−y² − (dxz + dyz)/2 − dz² is −0.01, with z along the axis of Vzz; Au2's d orbitals hold 9.49 electrons, and dxy + dx²−y² − (dxz + dyz)/2 − dz² is −0.02, with z along the axis of Vzz. These counts move charge from anions to cations, so they compare only between sites with like neighbours, and to about 0.03 electron. A positive imbalance makes Vzz more positive, but uneven p orbitals, which aren't counted, often outweigh it.", "The isomer shift is against a source in Pt, from the density at the nucleus by a straight line that is fitted to the measured shifts of 12 sites. It misses those by nearly a fifth of their range, so the shift isn't given as a value."]}, "run_times": {"this_property": ["r²SCAN single point with electric field gradients (28 atoms, 192 k-points): 4.3 min on 4 vCPUs (Intel Xeon).", "r²SCAN single point with electric field gradients on a coarser k-mesh as a check (28 atoms, 100 k-points): 1.8 min on 4 vCPUs (Intel Xeon).", "r²SCAN single point (28 atoms, 160 k-points): 68 s on 16 vCPUs (Intel Xeon).", "Together these used 43 vCPU-minutes."]}}